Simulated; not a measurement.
{"title": "the dangling bond of (*Ge)₂(*SiH)Ge• taking F from SF₆, on Si₀.₅Ge₀.₅(100)-(2×1), with one H on each dimer atom", "sort": "a dangling bond's halogenation", "process": "chemical etching, by neutral molecules or atoms in a vacuum, with no ions, light or solvent", "equation": "(*Ge)₂(*SiH)Ge• + SF₆(g) → (*Ge)₂(*SiH)GeF + SF₅(g)", "notation": "A star marks an atom that is bound to the rest of the solid, a dot a dangling bond, and (g) one molecule or atom in the gas.", "surface": "Si₀.₅Ge₀.₅(100)-(2×1), with one H on each dimer atom. On the reacting Ge atom, H was taken off, which leaves a dangling bond.", "molecules": ["SF₆, sulfur hexafluoride"], "series": [{"series": "A dangling bond takes a halogen from a molecule (the surface: Si₀.₅Ge₀.₅(100)-(2×1), with one H on each dimer atom; the site: 1; the atom's end groups: none; the atom's bonds to the solid: 3)", "what_changes": "the etchant", "here": "SF₆"}, {"series": "A dangling bond takes a halogen from a molecule (the etchant: SF₆; the atom's end groups: none; the atom's bonds to the solid: 3)", "what_changes": "the surface and its site", "here": "Si₀.₅Ge₀.₅(100)-(2×1), with one H on each dimer atom; site 1; (*Ge)₂(*SiH)Ge"}], "method": {"slab": "The slab was cut from the bulk crystal, with 7 atomic layers and an H-capped back. The lowest 2 layers and their H are held. For this record DFT relaxed all but the 32 held atoms of the slab's 79 (Ge₂₈Si₂₈H₂₃), in a periodic cell of 11.07 by 11.07 Å at 90° (1.22 nm²) that is 27.5 Å high. The cell's sides and the held atoms' places were set beforehand, with our DFT code, another plane-wave PAW code.", "dft": "Plane-wave PAW DFT in VASP 6.6.1, with a cutoff of 500 eV, a 2×2 mesh of k-points shifted from Γ by 0.5 and 0.5 of a step, Gaussian smearing of 0.01 eV and a dipole correction. Each gas is one molecule in a box, at the same cutoff. The PAW datasets are VASP's F_GW_new, Ge_GW, Ge_d, H_GW, S_h and Si, whose projectors are applied in real space on slabs. Of an element's two, the one with the d shell as valence is for its atoms in the bonds that the search named, those that leave, those bound to N, O or F before the step, and a gas's. Structures were converged on r²SCAN+rVV10's own forces, to 0.03 eV/Å unless a doubt says otherwise, by our optimiser, in which a learned potential only chooses the next point. Each energy is then a single point from a fresh start, with its total moment held at a whole number. Where a closed shell on a slab had orbitals that polarise easily, or a narrow gap, a start with opposed moments was tried too, and a triplet if that won, if the gap was narrow or, in r²SCAN+rVV10, if one atom had filled and empty levels close together. A molecule with a small gap was tried at other total moments. Other methods began from r²SCAN+rVV10's moments, and on a slab kept an open shell's total. The lowest state is given, and that search can miss a lower one. The values in HSE06-D3(BJ), rev-vdW-DF2 and RPBE are such single points on r²SCAN+rVV10's structures, and not those methods' own minima or saddles. RPBE has no dispersion term, so can put a state that dispersion binds, as it does a large adsorbed molecule, far too high. The values on a finer k-mesh are single points on the same structures. Short launches in RPBE start each run, seed its spins, and print the charges of r²SCAN+rVV10's orbitals, which they then hold still. Their energies and forces, of which VASP can warn, aren't used. HSE06's exact exchange is on VASP's coarser grid (PRECFOCK = Fast), which by an estimate puts about 1% of such cases off by 0.02 to 0.05 eV, or over 10% of a small value.", "search": "Paths were searched with the potential PET-MAD (PET-MAD-S 1.6, learned from r²SCAN without spin), with D3(BJ) added. From 1 choice of reacting atoms it relaxed 112 poses with the bonds half made, tried to climb from 18 of them to saddles, and drove the bonds from 10 other starts, and found 18 paths, repeats included. 2 of the lowest paths were then tried in DFT. The record gives one that runs downhill from the gas if there is one, and otherwise the lowest, preferring those without side reactions. Each saddle has a negative curvature in DFT, and was followed down on both sides. A lower path, or another reaction altogether, may exist. Any barrier between the gas and the path's start wasn't searched for in DFT. Beside those counts, a second search from 40 new starts, with another learned potential, offered DFT no further path. The lowest product was also sought by a second search, from new starts.", "clusters": "A value “on a cluster” is the slab's in HSE06-D3(BJ), plus the named method's less HSE06-D3(BJ)'s on H9F6Ge3SSi, which is cut from each structure around the reacting atoms, with H on its 8 cut bonds. A gas is its own cluster. Those runs are PySCF's, all-electron and scalar-relativistic (X2C), with density fitting and no counterpoise correction. The functionals are in x2c-TZVPPall with added diffuse functions, and the VV10 and rVV10 terms are evaluated on densities that were converged without them. Whatever the cluster leaves out, such as most of a molecule's binding by dispersion, stays the hybrid's. As a test of the cut, the change from r²SCAN+rVV10 to HSE06-D3(BJ) in the barrier differs by 0.03 eV between cluster and slab, or 6% of that value. In six steps of deposition, ωB97M-V's values on a cluster lay a mean 0.07 eV (6%) from its values on the whole slab in our DFT code, mostly binding more, and 0.19 eV (25%) for one adsorption.", "zero_point_terms": "They are harmonic, from the vibrations of 12 atoms at and around the reacting bonds, with all the others held. DFT's are from central differences of 0.03 Å, which soften the turning of an X–H, so that a free H₂'s or HF's reads up to about 200i cm⁻¹. "}, "known_errors": ["For five abstractions of H from silanes and germane by H or Br atoms in the gas, whose measured activation energies are 0.03 to 0.22 eV, r²SCAN+rVV10 and HSE06-D3(BJ) gave no barrier, and CCSD(T) on r²SCAN+rVV10's paths was 67% too low, so all missed our mark. These checks, and any counts of repeated searches, are from calculations in our DFT code, another code. The quickest 26 of 28 steps that were searched afresh in both codes had the same sort of outcome, though in one a search found only a part of the path. Their r²SCAN+rVV10 barriers and other energies differed by a mean 0.018 eV (under 2%), and by at most 0.05 eV but for two reaction energies (0.13 and 0.28 eV), whose searches probably found different products. The other 2 weren't compared.", "In a random 44 steps with a whole barrier, a harder search from another seed moved that by a mean 0.04 eV (3%), and lowered no highest saddle by over 0.05 eV, but in two it found only a barrier 0.3 or 0.5 eV (5 or 48%) higher. Of eight with a partial or stray path, it lowered one by 1.05 eV (75% of those barriers' mean). Of 11 with no barrier, it gave a saddle in one. ", "Energies are electronic ones, extrapolated to no smearing, with no zero-point, thermal or entropy terms and no spin–orbit coupling. They hold for this slab and coverage, and the slab's size wasn't varied for this case."], "doubts": ["Semilocal DFT spreads an unpaired electron too widely, which usually lowers a radical's barriers, and can remove them.", "The alloy is one random arrangement, with each layer half Ge and every dimer Si–Ge, whereas Ge gathers at a real face."], "reacting_bonds": {"mechanism_searched": "The reacting Ge atom takes F from the molecule, whose rest leaves as a radical.", "site_and_mechanism": "directly", "bonds_to_form": ["Ge52–F81"], "bonds_to_break": ["F81–S80"]}, "outcome": "One saddle was found on the path.", "values": [{"quantity": "barrier", "definition": "The energy of the saddle less that of the adsorbed complex. The path itself starts 0.10 eV above the latter, and no barrier between those two was calculated.", "eV": {"r²SCAN+rVV10": 0.44, "HSE06-D3(BJ)": 0.67, "rev-vdW-DF2": 0.09, "RPBE": 0.03, "ωB97M-V on a cluster": 0.88, "r²SCAN+rVV10 on a finer k-mesh": 0.44}, "agreement": "The slab's 3 methods with dispersion span 0.58 eV, or 132% of r²SCAN+rVV10's value.", "zero_point_term_to_add_eV": {"r²SCAN+rVV10": -0.1}}, {"quantity": "saddle's energy from the gas", "definition": "The energy of the saddle less that of the reactants apart. It's negative where the saddle lies below the gas's level.", "eV": {"r²SCAN+rVV10": 0.19, "HSE06-D3(BJ)": 0.42, "rev-vdW-DF2": -0.13, "RPBE": 0.19, "ωB97M-V on a cluster": 0.65, "r²SCAN+rVV10 on a finer k-mesh": 0.19}, "agreement": "The slab's 3 methods with dispersion disagree on the sign, and span 0.55 eV, or 289% of r²SCAN+rVV10's value. RPBE, without dispersion, has the same sign as r²SCAN+rVV10.", "zero_point_term_to_add_eV": {"r²SCAN+rVV10": -0.1}}, {"quantity": "reverse barrier", "definition": "The energy of the saddle less that of the path's end.", "eV": {"r²SCAN+rVV10": 1.14, "HSE06-D3(BJ)": 1.16, "rev-vdW-DF2": 0.97, "RPBE": 0.91, "ωB97M-V on a cluster": 1.37, "r²SCAN+rVV10 on a finer k-mesh": 1.14}, "agreement": "The slab's 3 methods with dispersion span 0.19 eV, or 17% of r²SCAN+rVV10's value.", "zero_point_term_to_add_eV": {"r²SCAN+rVV10": 0.0}}, {"quantity": "largest rise", "definition": "Each method's own largest rise from one state to a later one, between the reactants and the products, among the states that it calculated. In r²SCAN+rVV10 it's from the adsorbed complex to the saddle.", "eV": {"r²SCAN+rVV10": 0.44, "HSE06-D3(BJ)": 0.67, "rev-vdW-DF2": 0.39, "RPBE": 0.19, "ωB97M-V on a cluster": 0.88, "r²SCAN+rVV10 on a finer k-mesh": 0.44}, "agreement": "The slab's 3 methods with dispersion span 0.28 eV, or 64% of r²SCAN+rVV10's value.", "zero_point_term_to_add_eV": {"r²SCAN+rVV10": -0.1}}, {"quantity": "adsorption energy", "definition": "The energy of the adsorbed complex less that of the reactants apart. It's negative where the gas binds, before it reacts. Only places near the reacting sites were searched.", "eV": {"r²SCAN+rVV10": -0.24, "HSE06-D3(BJ)": -0.25, "rev-vdW-DF2": -0.22, "RPBE": 0.16, "ωB97M-V on a cluster": -0.23, "r²SCAN+rVV10 on a finer k-mesh": -0.24}, "agreement": "The slab's 3 methods with dispersion agree on the sign, and span 0.03 eV, or 12% of r²SCAN+rVV10's value. RPBE, without dispersion, has the opposite sign to r²SCAN+rVV10.", "zero_point_term_to_add_eV": {"r²SCAN+rVV10": 0.01}}, {"quantity": "reaction energy", "definition": "The energy of the products apart less that of the reactants apart. It's negative where the step releases energy. The surface after was relaxed from this path's end, and may not be in its lowest form.", "eV": {"r²SCAN+rVV10": -0.57, "HSE06-D3(BJ)": -0.44, "rev-vdW-DF2": -0.71, "RPBE": -0.86, "ωB97M-V on a cluster": -0.38, "r²SCAN+rVV10 on a finer k-mesh": -0.57}, "agreement": "The slab's 3 methods with dispersion agree on the sign, and span 0.27 eV, or 47% of r²SCAN+rVV10's value. RPBE, without dispersion, has the same sign as r²SCAN+rVV10.", "zero_point_term_to_add_eV": {"r²SCAN+rVV10": -0.1}}, {"quantity": "reaction energy before anything leaves", "definition": "The energy of the path's end less that of the reactants apart.", "eV": {"r²SCAN+rVV10": -0.94, "HSE06-D3(BJ)": -0.74, "rev-vdW-DF2": -1.1, "RPBE": -0.72, "ωB97M-V on a cluster": -0.72, "r²SCAN+rVV10 on a finer k-mesh": -0.94}, "agreement": "The slab's 3 methods with dispersion agree on the sign, and span 0.36 eV, or 38% of r²SCAN+rVV10's value. RPBE, without dispersion, has the same sign as r²SCAN+rVV10.", "zero_point_term_to_add_eV": {"r²SCAN+rVV10": -0.1}}, {"quantity": "desorption energy of what leaves", "definition": "The energy of the products apart less that of the path's end. It includes the surface's relaxation afterwards, and no barrier to it was searched for.", "eV": {"r²SCAN+rVV10": 0.37, "HSE06-D3(BJ)": 0.3, "rev-vdW-DF2": 0.39, "RPBE": -0.14, "ωB97M-V on a cluster": 0.34, "r²SCAN+rVV10 on a finer k-mesh": 0.37}, "agreement": "The slab's 3 methods with dispersion agree on the sign, and span 0.09 eV, or 24% of r²SCAN+rVV10's value. RPBE, without dispersion, has the opposite sign to r²SCAN+rVV10.", "zero_point_term_to_add_eV": {"r²SCAN+rVV10": 0.0}}], "rate_constants": {"about": "log₁₀ of rates in s⁻¹ over one saddle at one site, by harmonic transition-state theory. Each takes its method's energies, and r²SCAN+rVV10's quantum vibrations of the atoms that the zero-point terms cover, with those under 50 cm⁻¹ raised to that. The spread is that of the methods with dispersion. It isn't the whole error, since tunnelling, other paths, anharmonic motion and the other atoms' entropy are left out. None is given where a barrier is too low for the theory, or from a molecule that the method binds by under 3kT. They haven't been checked against measurements, and aren't rates of growth or etching.", "tables": [{"of": "From the gas over the saddle. It's for a free site and an ideal gas at 1 Torr, and holds while adsorbed molecules mostly desorb again. None is given where they would mostly fill the site.", "rates": [{"celsius": 25, "log10_per_second": {"r²SCAN+rVV10": 0.4, "HSE06-D3(BJ)": -3.4, "rev-vdW-DF2": null, "RPBE": 0.5, "ωB97M-V on a cluster": -7.3}}, {"celsius": 250, "log10_per_second": {"r²SCAN+rVV10": 1.9, "HSE06-D3(BJ)": -0.3, "rev-vdW-DF2": null, "RPBE": 1.9, "ωB97M-V on a cluster": -2.5}}, {"celsius": 600, "log10_per_second": {"r²SCAN+rVV10": 2.9, "HSE06-D3(BJ)": 1.6, "rev-vdW-DF2": null, "RPBE": 2.9, "ωB97M-V on a cluster": 0.3}}]}, {"of": "From the adsorbed complex over the saddle. The molecule can desorb instead, so this doesn't rank gases by how readily they react.", "rates": [{"celsius": 25, "log10_per_second": {"r²SCAN+rVV10": 7.1, "HSE06-D3(BJ)": 3.2, "rev-vdW-DF2": null, "RPBE": null, "ωB97M-V on a cluster": -0.4}}, {"celsius": 250, "log10_per_second": {"r²SCAN+rVV10": 9.9, "HSE06-D3(BJ)": 7.7, "rev-vdW-DF2": null, "RPBE": null, "ωB97M-V on a cluster": 5.6}}, {"celsius": 600, "log10_per_second": {"r²SCAN+rVV10": 11.4, "HSE06-D3(BJ)": 10.1, "rev-vdW-DF2": null, "RPBE": null, "ωB97M-V on a cluster": 8.9}}]}, {"of": "Backwards from the path's end over the saddle. The molecule can desorb instead, so this doesn't rank gases by how readily they react.", "rates": [{"celsius": 25, "log10_per_second": {"r²SCAN+rVV10": -7.0, "HSE06-D3(BJ)": -7.5, "rev-vdW-DF2": -4.2, "RPBE": null, "ωB97M-V on a cluster": -11.0}, "spread_in_decades": 6.8}, {"celsius": 250, "log10_per_second": {"r²SCAN+rVV10": 1.2, "HSE06-D3(BJ)": 1.0, "rev-vdW-DF2": 2.9, "RPBE": null, "ωB97M-V on a cluster": -1.0}, "spread_in_decades": 3.9}, {"celsius": 600, "log10_per_second": {"r²SCAN+rVV10": 5.6, "HSE06-D3(BJ)": 5.5, "rev-vdW-DF2": 6.6, "RPBE": null, "ωB97M-V on a cluster": 4.3}, "spread_in_decades": 2.3}]}]}, "notes": ["A separate search over sites and conformers found no product of this equation alone that lies more than 0.05 eV below this path's."], "states": {"about": "All of these are r²SCAN+rVV10's, unless a key names another method. An atom's number is its place in the cell, and a bonded neighbour is any atom within about 1.3 times the sum of the covalent radii, which at a saddle can be a mere contact. Energies count from the surface before the step, with any arriving gas far away. An imaginary wavenumber is from DFT's curvature along a direction that the optimiser's model gave, so its size is roughly a lower limit. Stiff vibrations are the harmonic ones above 1300 cm⁻¹, of the atoms around the reacting bonds alone. An atom's moment is that within its Voronoi cell. A slab's gap and edges are those of the whole thin slab at its k-points, surface states and underside included, so they aren't the material's own. Those points omit Γ, so they can overstate even the slab's gap, and serve only to compare states. Where a molecule has no bound empty level, its LUMO is a state of its box. The dipole is the whole cell's, and is positive where its positive end is on top. Bader's charges are left out where their basins were doubtful, and on a slab with covalent bonds between like atoms, where their signs can mislead. Hirshfeld's are on another scale, and are usually several times smaller. ", "in_order": [{"state": "the surface before the step", "is": "a minimum", "stiff_vibrations_per_cm": [2156], "bonded_neighbours_Å": {"Ge52": "Ge44 2.45, Ge45 2.45, Si49 2.46"}, "hirshfeld_charges_e": {"Ge52": 0.01}, "moments_muB": {"cell": 1.0, "Ge52": 0.59}, "gap_eV": {"r²SCAN+rVV10": 0.89, "HSE06-D3(BJ)": 1.24}, "band_edges_from_the_vacuum_eV": {"r²SCAN+rVV10": {"highest_filled": -4.99, "lowest_empty": -4.1}, "HSE06-D3(BJ)": {"highest_filled": -5.15, "lowest_empty": -3.92}}, "dipole_e_Å": -0.01}, {"state": "the arriving gas", "is": "a molecule of SF₆", "lengths_Å": {"F81–S80": 1.57}, "bonded_neighbours_Å": {"S80": "F83 1.57, F84 1.57, F85 1.57, F86 1.57, F82 1.57, F81 1.57", "F81": "S80 1.57"}, "hirshfeld_charges_e": {"S80": 0.63, "F81": -0.1}, "homo_lumo_gap_eV": {"r²SCAN+rVV10": 8.13, "HSE06-D3(BJ)": 9.95}}, {"state": "the adsorbed complex", "is": "a minimum off the path, the lowest that was found with the gas whole, which may lie at another site", "energy_eV": -0.24, "lengths_Å": {"F81–S80": 1.57, "F83–Ge45": 3.6, "F85–H78": 2.76}, "stiff_vibrations_per_cm": [2157], "bonded_neighbours_Å": {"Ge45": "Si53 2.40, Si37 2.41, Si40 2.44, Ge52 2.46", "H78": "Si55 1.49", "S80": "F84 1.57, F81 1.57, F85 1.57, F82 1.57, F86 1.57, F83 1.58", "F81": "S80 1.57", "F83": "S80 1.58", "F85": "S80 1.57"}, "hirshfeld_charges_e": {"Ge45": -0.02, "H78": -0.08, "S80": 0.64, "F81": -0.1, "F83": -0.08, "F85": -0.09}, "moments_muB": {"cell": 1.0, "Ge52": 0.56}, "gap_eV": {"r²SCAN+rVV10": 0.88, "HSE06-D3(BJ)": 1.23}, "dipole_e_Å": 0.02}, {"state": "the path's start", "is": "a minimum", "energy_eV": -0.15, "lengths_Å": {"Ge52–F81": 3.5, "F81–S80": 1.58}}, {"state": "the saddle", "is": "a saddle", "energy_eV": 0.19, "lengths_Å": {"Ge52–F81": 2.33, "F81–S80": 1.78}, "angles_deg": {"S80–F81–Ge52": 169}, "imaginary_wavenumber_per_cm": 429, "stiff_vibrations_per_cm": [2167], "bonded_neighbours_Å": {"Ge52": "F81 2.33, Ge44 2.44, Ge45 2.44, Si49 2.45", "S80": "F86 1.57, F85 1.61, F84 1.61, F83 1.61, F82 1.62, F81 1.78", "F81": "S80 1.78, Ge52 2.33"}, "hirshfeld_charges_e": {"Ge52": 0.09, "S80": 0.6, "F81": -0.16}, "moments_muB": {"cell": 1.0, "Ge52": 0.31, "S80": 0.16}, "gap_eV": {"r²SCAN+rVV10": 0.69, "HSE06-D3(BJ)": 1.0}, "dipole_e_Å": -0.31}, {"state": "the path's end", "is": "a minimum", "energy_eV": -0.94, "lengths_Å": {"Ge52–F81": 1.79, "F81–S80": 2.6}, "stiff_vibrations_per_cm": [2168], "bonded_neighbours_Å": {"Ge52": "F81 1.79, Ge44 2.44, Ge45 2.45, Si49 2.45", "S80": "F86 1.55, F85 1.61, F83 1.63, F84 1.63, F82 1.65", "F81": "Ge52 1.79"}, "hirshfeld_charges_e": {"Ge52": 0.17, "S80": 0.59, "F81": -0.25}, "moments_muB": {"cell": 1.0, "S80": 0.44, "F82": 0.13, "F84": 0.13, "F83": 0.12}, "gap_eV": {"r²SCAN+rVV10": 0.41, "HSE06-D3(BJ)": 0.86}, "dipole_e_Å": -0.31}, {"state": "the surface after the step", "is": "a minimum", "lengths_Å": {"Ge52–F81": 1.77}, "stiff_vibrations_per_cm": [2168], "bonded_neighbours_Å": {"Ge52": "F81 1.77, Ge44 2.44, Ge45 2.45, Si49 2.46", "F81": "Ge52 1.77"}, "hirshfeld_charges_e": {"Ge52": 0.18, "F81": -0.26}, "gap_eV": {"r²SCAN+rVV10": 1.65, "HSE06-D3(BJ)": 2.04}, "band_edges_from_the_vacuum_eV": {"r²SCAN+rVV10": {"highest_filled": -5.38, "lowest_empty": -3.73}, "HSE06-D3(BJ)": {"highest_filled": -5.6, "lowest_empty": -3.56}}, "dipole_e_Å": -0.22}, {"state": "the leaving gas", "is": "a molecule of SF₅", "bonded_neighbours_Å": {"S80": "F86 1.55, F84 1.62, F85 1.62, F83 1.62, F82 1.62"}, "hirshfeld_charges_e": {"S80": 0.58}, "moments_muB": {"molecule": 1.0, "S80": 0.48, "F82": 0.13, "F83": 0.13, "F84": 0.13}, "homo_lumo_gap_eV": {"r²SCAN+rVV10": 2.63, "HSE06-D3(BJ)": 3.67}}]}, "structures": {"about": "Positions in Å of the reacting groups and the atoms that hold them, with the vacuum along +z. The minima and saddles are r²SCAN+rVV10's. The slab is periodic in its plane, so two bonded atoms may be printed a cell apart.", "the path's start": "Ge44 6.83 1.43 13.94; Ge45 9.63 4.23 13.86; Si49 6.05 5.09 15.12; Ge52 7.76 3.33 15.17; S80 10.58 2.36 19.27; F81 9.65 2.69 18.05; F82 11.83 2.35 18.31; F83 10.37 0.82 19.02; F84 10.80 3.90 19.53; F85 9.34 2.37 20.23; F86 11.52 2.03 20.49", "the saddle": "Ge44 6.82 1.40 13.94; Ge45 9.65 4.24 13.85; Si49 6.04 5.11 15.11; Ge52 7.74 3.34 15.08; S80 9.72 2.49 18.56; F81 8.70 2.89 17.16; F82 11.01 2.51 17.58; F83 9.51 0.93 18.25; F84 9.92 4.06 18.84; F85 8.42 2.48 19.50; F86 10.64 2.14 19.78", "the path's end": "Ge44 6.81 1.40 13.96; Ge45 9.66 4.24 13.88; Si49 6.01 5.13 15.10; Ge52 7.71 3.38 15.08; S80 10.13 2.40 18.18; F81 8.03 3.11 16.82; F82 10.83 2.49 16.69; F83 9.56 0.92 17.82; F84 10.65 3.91 18.50; F85 9.39 2.35 19.61; F86 11.43 1.79 18.77"}, "run_times": ["search for the step's paths with the learned potential PET-MAD and D3(BJ) (86 atoms): 1,526 s on 16 vCPUs (AMD EPYC).", "starts for a second search with the learned potential PET-MAD and D3(BJ) (86 atoms): 341 s on 8 vCPUs (AMD EPYC).", "searches for saddles and their ends with a learned potential, and not DFT (86 atoms): 38 s on one shared H100.", "search for the lowest product with the learned potential PET-MAD and D3(BJ) (86 atoms): 130 s on 16 vCPUs (AMD EPYC).", "first guesses at the step's saddles with the learned potential PET-MAD and D3(BJ) (86 atoms): 252 s on 16 vCPUs (AMD EPYC).", "relaxations with a learned potential, and not DFT (80 atoms): 4 s on one shared H100.", "checks of the proposed structures with the learned potential PET-MAD and D3(BJ) (86 atoms): 39 s on 8 vCPUs (AMD EPYC).", "single points of a molecule or a capped cluster in HSE06-D3(BJ), ωB97M-V, r²SCAN+rVV10, in a triple-zeta basis, in PySCF, 4 runs (6 to 14 atoms): 52 to 225 s each on 8 vCPUs (AMD EPYC, Intel Xeon).", "single points of a molecule or a capped cluster in HSE06-D3(BJ), ωB97M-V, r²SCAN+rVV10, in a triple-zeta basis, in PySCF, 3 runs (20 atoms): 607 to 652 s each on 16 vCPUs (AMD EPYC)."]}